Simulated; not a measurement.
{"formula": "Sr2TiO4", "space_group": "I4/mmm", "property": "relaxed structure and ground state", "method": {"name": "SCAN", "program": "VASP 6.6.1", "in_general": "The crystal is relaxed with density functional theory in VASP, a plane-wave PAW code, using SCAN, a meta-GGA functional, with spin. DFT starts from a learned potential's guess (PET-MAD or PET-OMat) where that lies near the starting structure, and from the starting structure too where the guess goes far. A few collinear magnetic orders are tried wherever a moment survives, and the relaxation keeps the starting symmetry unless such an order lowers it. All this is at 0 K, for perfectly ordered crystals, without zero-point energy, spin–orbit coupling, a Hubbard U or long-range dispersion forces. VASP gives the energies, forces and stresses, and our own optimiser moves the atoms and the cell, with the stress corrected for the finite cutoff."}, "structure": {"cell": {"a": 3.876, "c": 12.569}, "sites": [["Sr", "4e", 0, 0, 0.3546], ["Ti", "2a", 0, 0, 0], ["O", "4c", 0, 0.5, 0], ["O", "4e", 0, 0, 0.158]], "relaxed_in": "SCAN", "starting_structure": "a measured one from the Crystallography Open Database", "before_relaxation": {"space_group": "I4/mmm", "cell": {"a": 3.884, "c": 12.6}, "sites": [["Sr", "4e", 0, 0, 0.355], ["Ti", "2a", 0, 0, 0], ["O", "4c", 0, 0.5, 0], ["O", "4e", 0, 0, 0.152]]}}, "values": {"volume_Å3_per_atom": 13.49, "density_g_per_cm3": 5.05, "formation_energy_eV_per_atom": -3.371, "band_gap_eV": 2.45, "least_direct_gap_eV": 2.61, "magnetic_order": "none"}, "measured": ["Measured at an unlisted temperature: a = 3.884 Å and c = 12.600 Å (Miwa et al., Journal of the European Ceramic Society, 2007; COD 1517788). The relaxed volume is 0.7% smaller. In the measured cell, the relaxed fractional coordinates put every atom within 0.08 Å of its measured place."], "notes_on_the_results": {"notes": ["Relaxed Sr₂TiO₄: space group I4/mmm, 7 atoms in the primitive cell, 13.49 Å³ per atom, 5.05 g/cm³", "Neighbours: Sr has 9 O (1 at 2.47, 4 at 2.66 and 4 at 2.75 Å). Ti has 6 O (4 at 1.94 and 2 at 1.99 Å) [TiO₆ octahedron]. O1 has 2 Ti at 1.94 Å (180° apart) and 4 Sr at 2.66 Å. O2 has 1 Ti at 1.99 Å and 5 Sr (1 at 2.47 and 4 at 2.75 Å). The shortest Sr–Ti distance is 3.29 Å, Sr–Sr 3.66 Å and Ti–Ti 3.88 Å.", "Formation energy: −3.371 eV per atom, from fcc Sr (space group Fm-3m, ferromagnetic in SCAN, unlike the real metal), ω-Ti (space group P6/mmm, ferrimagnetic in SCAN, unlike the real metal; SCAN puts this form 27 meV per atom lower than hcp Ti) and O₂ molecules.", "Magnetism: no moments survive from a start with parallel spins.", "Band gap (SCAN): 2.45 eV, indirect, from the zone-boundary point k = (0.5, 0.5, 0) to Γ. The least direct gap is 2.61 eV, at Γ. Here k is in the reciprocal axes of the conventional cell."]}, "run_times": {"this_calculation": ["VASP, SCAN single point, 2 runs (7 atoms): 71 s (75 k-points, spin-polarised, light settings) and 2.6 min (243 k-points) on 4 vCPUs.", "The learned potential PET-OMat, finite-difference Hessian to precondition DFT's relaxation (7 atoms): 12 s on 4 vCPUs (AMD EPYC).", "VASP, SCAN relaxation (7 atoms, 75 k-points, 3 steps): 2.3 min on 4 vCPUs (Intel Xeon).", "VASP, SCAN single point with band energies (7 atoms, 100 k-points, bands at 73 k-points): 4.6 min on 4 vCPUs (AMD EPYC).", "Together these used 43 vCPU-minutes."]}}